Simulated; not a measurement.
{"formula": "Ca2ZrMoO6", "space_group": "P-1", "property": "effective masses", "method": {"name": "r²SCAN+U without spin–orbit coupling or phonons, as the bare bands' conductivity masses, averaged over each edge's carriers at 300 K", "program": "The DFT code and BoltzTraP2 26.3.1"}, "notes": ["A carrier's mass is the harmonic mean over directions.", "The distance to the next band is the least at one k-point, among the states within 0.1 eV of the edge.", "The moments are held in their order, which a real crystal may have lost at 300 K. Another order, even of nearly the same energy, can halve or double a heavy mass.", "Values are capped at 50 mₑ. A heavier mass is only rough, and the interpolation's noise can make it far too light.", "These masses can depend strongly on the U, and with the same U two codes differed by a quarter in one of our tests. Real carriers in such a crystal may hop as small polarons, which are left out.", "The remaining notes are on the crystal's structure and ground state.", "The gap in r²SCAN+U may be too narrow, but a U on Mo or W can also open a gap in a crystal that is really a metal.", "r²SCAN+U can choose the wrong magnetic order, or give one to a crystal that really has none."], "caution": "Some of these results are doubtful; see the notes after them.", "structure": {"cell": {"a": 5.569, "b": 5.593, "c": 5.641, "alpha": 60.28, "beta": 60.63, "gamma": 89.71}, "sites": [["Ca", "2i", 0.2547, 0.7566, 0.5182], ["Zr", "1a", 0, 0, 0], ["Mo", "1e", 0.5, 0.5, 0], ["O", "2i", 0.1898, 0.3202, -0.0002], ["O", "2i", 0.2662, 0.7543, 0.0998], ["O", "2i", 0.3068, 0.191, 0.5028]], "relaxed_in": "r²SCAN+U (U = 2.7 eV on Mo)", "starting_structure": "a calculated one from the Alexandria database"}, "values": {"electron_mass_mₑ": 0.93, "electron_masses_by_direction_mₑ": {"at 4° from [110]": 0.58, "at 4° from [1−10]": 0.66, "normal to the ab plane": "over 50"}, "electron_density_of_states_mass_mₑ": 2.1, "effective_density_of_conduction_states_at_300_K_per_cm3": 7.6e+19, "distance_to_the_next_conduction_band_of_its_spin_eV": 0.93, "hole_mass_mₑ": 5.9, "hole_masses_by_direction_mₑ": {"normal to the ab plane": 2.8, "at 4° from [1−10]": 8.3, "at 4° from [110]": 36}, "hole_density_of_states_mass_mₑ": 9.1, "effective_density_of_valence_states_at_300_K_per_cm3": 6.9e+20, "distance_to_the_next_valence_band_of_its_spin_eV": 0.07}, "ground_state": {"method": "r²SCAN+U", "program": "dft", "energy_above_hull_meV_per_atom": 31, "magnetic_order": "antiferromagnetic"}, "notes_on_the_results": {"notes": ["Electrons: 0.58 mₑ at 4° from [110], 0.66 at 4° from [1−10] and 2000 normal to the ab plane, with a harmonic mean of 0.93. Their density-of-states mass, with all bands and valleys, is 2.08 mₑ. At the edge's own wavevector, the next band of its spin lies 0.93 eV higher. Among the states within 0.1 eV of the edge, that vertical distance is no smaller.", "The magnetic cell is twice as large as the crystal's primitive cell. That folds the bands, so the next band can be the same one, brought from another wavevector."], "on_the_method": {"known_error": "We have no test on magnets or on bands as narrow as its holes', whose masses depend strongly on the functional and the U, and whose real carriers often hop as small polarons."}}, "run_times": {"this_property": ["r²SCAN+U single point with band energies, 5 runs (20 atoms, 196 k-points, spin-polarised): from 42 s (bands at 110 k-points) to 68 s (bands at 320 k-points) on 16 vCPUs (AMD EPYC), summing to 4.3 min.", "BoltzTraP2, band interpolation and Boltzmann transport (20 atoms, 6 bands, 646 irreducible k-points): 7 s on 4 vCPUs (AMD EPYC).", "Together these used 70 vCPU-minutes."]}}